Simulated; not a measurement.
{"material": "rutile TiO₂ with 1 Sn for Ti in 8 formula units, as a (110) film clamped to the lattice of MoO₂", "wanted": "its permittivity, soft modes and gap, as a capacitor's dielectric", "series": ["rutile TiO₂ with 1 M for Ti in 8 formula units, as a (110) film clamped to the lattice of MoO₂: M changes", "rutile TiO₂ with 1 Sn for Ti in 8 formula units, as a (110) film clamped to the lattice of an electrode: the electrode changes", "rutile TiO₂ with 1 Sn for Ti in 8 formula units, as a (hkl) film clamped to the lattice of MoO₂: the film's plane changes"], "method": "Plane-wave PAW DFT in VASP 6.6.1 (a patched build, r10), at 0 K and without spin, in a neutral periodic cell, Ti₇SnO₁₆. It has a cutoff of 600 eV, mostly the GW potentials, a correction for Pulay stress, and 16 k-points, moved a quarter of a step off Γ. The learned potential PET-MAD searched for distortions from 33 shaken starts, and PBEsol relaxed its lowest minimum. Each functional relaxed the atoms and the lattice itself, and went on downhill wherever a vibration at Γ was unstable, alone or with a strain, whose stiffness was taken from the learned potential. So only distortions with this cell's period were tried. The film is a bulk cell with no surfaces, which can stretch and shear out of its plane. Its strain is counted from the stress-free cell's lattice in the same functional, with the shear that its dopants' order gives it, and is positive in tension. The electrode gives only its lattice, which is relaxed in that functional without spin, in a cell that lets its Mo atoms pair. The misfit is between the two crystals' lattices, each averaged to its ideal phase's symmetry. Force constants are by central differences: along all 69 directions in PBEsol, and along the soft and polar ones (10 in r²SCAN+rVV10 and 9 in the LDA) in the others, with PBEsol's between the rest. Optical permittivities and Born charges are by perturbation theory, which VASP doesn't have for meta-GGAs. So each permittivity that is labelled r²SCAN+rVV10 has that functional's structure and forces, but PBEsol's optical part and Born charges on that structure. For fields of 1 MV/cm, the atoms are relaxed at fixed strain under the field's forces on their zero-field Born charges, with the symmetry that the field leaves. Gaps are on a finer mesh through Γ. A hybrid's is for the r²SCAN+rVV10 structure, as PBEsol's gap there plus the hybrid's change from it on a coarse mesh. The dielectric-dependent hybrid is PBE0 with its share of exact exchange set to 1 over PBEsol's mean optical permittivity there.", "definitions": "Permittivities are relative and at fixed strain, for one domain with classical ions at 0 K, and have no part from moving walls, hopping defects or carriers. a, b and c are the conventional axes of the ideal rutile structure, as this cell deforms them. Where it shears them, values along a, b and c are along the three perpendicular directions that lie nearest to them. A mean is a third of the trace. A numerical range is for every force constant being 0.1 eV/Å² stiffer or softer, and a permittivity is given as over a value where a direction that carries a dipole is too flat to resolve. The permittivity between two fields is the change in electric displacement over the change in field, each applied to the relaxed cell. An axis's soft mode is the lowest transverse vibration that gives at least a tenth of the ions' permittivity along it, or else the one that gives most. Where several give about a tenth, a slight change in the forces can change which that is. Even with no strain, a film's plane can split equal vibrations, and so their share. A negative frequency is an imaginary one. A polar distortion is one that allows a polarisation which the ions on their ideal sites wouldn't, and may be only a dopant's off-centring. Shifts are from the nearest ideal sites, less the anions' mean shift. Their polarisation has no part from the electrons, and includes that of the atoms that move around a dopant or vacancy, which isn't ferroelectricity. Space groups hold within 0.012 Å, and coordinations are Hoppe's effective ones. A cell's framework is the bonds of the cations on Ti's sites, up to 1.3 times each one's mean length. The cell counts as its phase while it keeps most of the ideal framework's bonds, gains few others, and keeps roughly its shape, so it may be tilted, distorted, or rebuilt around a dopant.", "known_errors": ["Against measurements, where the first method is judged by marks that were set beforehand. In these checks alone, a cell with any polar distortion counts as having a 1/ε of 0, since none of the measured crystals is ferroelectric.", "1/ε of rutile, anatase, SnO₂ and GeO₂ at room temperature, in r²SCAN+rVV10, PBEsol and the LDA: 7 values are off by a mean 27%, 31% and 21%, or with signs −23%, −31% and −19% (mark 20%). That misses.", "1/ε of rutile, titanates and BaZrO₃ under 50 K, in r²SCAN+rVV10, PBEsol and the LDA: 6 values are off by a mean 32%, 49% and 31%, or with signs −27%, −49% and −2.7% (mark 20%). That misses.", "1/ε between undoped oxides or their axes, in r²SCAN+rVV10, PBEsol and the LDA: 20 changes are off by 23%, 24% and 26% of their mean size (mark 50%); the sign is right in 20, 20 and 20 of 20 (mark 80%). That passes. Scored again afterwards, with each polar cell's own permittivity: 20 changes are off by 24%, 26% and 26% of their mean size; the sign is right in 20, 19 and 20 of 20.", "1/ε with doping or alloying, in rutile, perovskites and MgO, where Al in rutile has only a sign, in r²SCAN+rVV10, PBEsol and the LDA: 7 changes are off by 132%, 122% and 136% of their mean size (mark 50%); the sign is right in 8, 5 and 7 of 10 (mark 80%). That misses. Scored again afterwards, with each polar cell's own permittivity: 7 changes are off by 62%, 72% and 63% of their mean size; the sign is right in 8, 6 and 7 of 10.", "Anatase's soft mode under strain, with no measurement on strained rutile, in r²SCAN+rVV10, PBEsol and the LDA: 3 changes are off by 113%, 121% and 62% of their mean size (mark 50%); the sign is right in 3, 3 and 3 of 3 (mark 100%). That misses.", "SrTiO₃'s permittivity between ±1 MV/cm at room temperature, from a fit that is probably extrapolated, and which of two directions in rutile a field lowers more, in r²SCAN+rVV10, PBEsol and the LDA: 1 value is off by 39%, 54% and 17%, or with signs 39%, 54% and 17% (mark 30%); the sign is right in 1, 1 and 1 of 1 (mark 100%). That misses.", "Undoped oxides' soft modes at room temperature, in r²SCAN+rVV10, PBEsol and the LDA: 11 values are off by a mean 17%, 27% and 15%, or with signs −14%, −27% and −9% (mark 15%). That misses.", "Lattice constants from rutile to RuO₂, IrO₂ and SnO₂, in r²SCAN+rVV10, PBEsol and the LDA: 6 changes are off by 10%, 17% and 16% of their mean size (mark 20%); the sign is right in 6, 6 and 6 of 6 (mark 100%). That passes.", "Undoped oxides' lattice constants at room temperature, in r²SCAN+rVV10, PBEsol and the LDA: 12 values are off by a mean 0.2%, 0.3% and 1.2%, or with signs −0.2%, −0.3% and −1.2% (mark 0.5%). That passes.", "Undoped oxides' optical permittivity, which for the first method is PBEsol's on its structure, in r²SCAN+rVV10, PBEsol and the LDA: 7 values are off by a mean 15%, 16% and 15%, or with signs 15%, 16% and 15% (mark 10%). That misses.", "Undoped oxides' gaps, mostly optical ones, in HSE06, the dielectric-dependent hybrid, r²SCAN+rVV10, PBEsol and the LDA: 18 values are off by a mean 8%, 6%, 29%, 42% and 40%, or with signs −2.6%, 3.0%, −29%, −42% and −40% (mark 10%); 11 changes are off by 38%, 20%, 38%, 48% and 43% of their mean size (mark 50%); the sign is right in 10, 11, 10, 9 and 10 of 11 (mark 80%). That passes.", "Undoped rutile TiO₂ is much too soft here. Its permittivity in r²SCAN+rVV10 is about 270 along a and 440 along c, against a measured 90 and 167 at room temperature, and 115 and 251 at 4 K (Samara and Peercy). So it probably turns polar too readily with strain or dopants. In PBEsol even the stress-free crystal distorts, by its vibration at (½, ½, ¼), which the real one doesn't.", "A ferroelectric cell's permittivity is that of one frozen domain. So a dopant or strain that makes it more polar can lower it here, and yet raise it at room temperature, by bringing the Curie point nearer. No such permittivity has a check against measurements.", "A finer k-mesh moved a soft mode's force constant by up to 0.1 eV/Å² in rutile, anatase and SrTiO₃, which is about 3% of a permittivity of 100, and 30% of one of 1,000. Equivalent axes can differ by as much. Four cases were repeated whole on finer meshes, which moved their gaps by under 1%.", "In the first 63 repeats in Quantum ESPRESSO, with other potentials, PBEsol's 1/ε differed by a median 3%. Soft crystals differed more: KTaO₃'s permittivity was about 330 here and 2,500 there, and BaO's 109 and 75.", "A doped cell is one arrangement, and not an average over them. So the arrangement, and the cell's shape, can decide the sign of a change, and of a trend with the share.", "The learned potential slightly favours polar forms. Of the first 135 cells that were searched again from another seed, two ended lower, by 1 and 4 meV per formula unit. "], "doubts": ["Some of these results are doubtful; see the notes after them."], "static_permittivity_normal_to_the_film": {"r²SCAN+rVV10": 73.6, "PBEsol": 98.2, "LDA": 69.2}, "static_permittivity_along_a_b_c": {"r²SCAN+rVV10": [51.3, 51.3, 66.4], "PBEsol": [63.3, 63.3, 74.1], "LDA": [50.0, 50.0, 70.9]}, "mean_static_permittivity": {"r²SCAN+rVV10": 56.3, "PBEsol": 66.9, "LDA": 57.0}, "principal_static_permittivities": {"r²SCAN+rVV10": [28.1, 67.2, 73.6], "PBEsol": [27.6, 74.9, 98.2], "LDA": [29.9, 69.2, 71.8]}, "optical_permittivity_along_a_b_c": {"PBEsol on the r²SCAN+rVV10 structure": [6.07, 6.07, 7.51], "PBEsol": [6.06, 6.06, 7.51], "LDA": [6.18, 6.18, 7.6]}, "normal to the film": {"static_permittivity's_numerical_range": {"r²SCAN+rVV10": [71.2, 76.3], "PBEsol": [93.0, 105], "LDA": [67.2, 71.5]}, "permittivity_between_fields_of_±1_MV_per_cm": {"r²SCAN+rVV10": 71.6, "PBEsol": 89.8, "LDA": 67.9}, "polarisation_gained_in_each_field_uC_per_cm2": {"r²SCAN+rVV10": [6.25, 6.25], "PBEsol": [7.86, 7.86], "LDA": [5.92, 5.92]}, "energy_stored_in_each_field_J_per_cm3": {"r²SCAN+rVV10": [3.06, 3.06], "PBEsol": [3.74, 3.74], "LDA": [2.93, 2.93]}}, "soft_mode_along_a_b_c_per_cm": {"r²SCAN+rVV10": [80, 80, 136], "PBEsol": [66, 66, 134], "LDA": [80, 80, 138]}, "its_share_of_the_ions'_permittivity": {"r²SCAN+rVV10": [0.14, 0.14, 0.23], "PBEsol": [0.24, 0.24, 0.28], "LDA": [0.11, 0.11, 0.26]}, "the_cell's_lowest_and_highest_optical_vibration_per_cm": {"PBEsol": [59, 806]}, "gap_eV": {"r²SCAN+rVV10": 2.5, "PBEsol": 2.1, "LDA": 2.05, "HSE06": 3.72, "dielectric-dependent hybrid": 3.55}, "dielectric-dependent_hybrid's_share_of_exact_exchange": 0.153, "space_group": {"r²SCAN+rVV10": "Cm, with a polar distortion", "PBEsol": "Cm, with a polar distortion", "LDA": "Cm, with a polar distortion"}, "a_b_c_A": {"r²SCAN+rVV10": [4.769, 4.769, 2.781], "PBEsol": [4.776, 4.776, 2.773], "LDA": [4.734, 4.734, 2.758]}, "angles_deg": {"r²SCAN+rVV10": [90.0, 90.0, 92.1], "PBEsol": [90.0, 90.0, 92.0], "LDA": [90.0, 90.0, 91.9]}, "volume_per_formula_unit_A3": {"r²SCAN+rVV10": 31.6, "PBEsol": 31.61, "LDA": 30.89}, "mean_polar_shift_of_Ti_along_a_b_c_A": {"r²SCAN+rVV10": [-0.03, 0.03, -0.001], "PBEsol": [-0.031, 0.031, -0.001], "LDA": [-0.028, 0.028, -0.001]}, "polarisation_of_the_ions'_shifts_by_formal_charges_uC_per_cm2": {"r²SCAN+rVV10": 6.9, "PBEsol": 7.0, "LDA": 6.4}, "as_a_film": {"normal_along_a_b_c": [0.71, 0.71, 0.0], "electrode's_a_c_A": {"r²SCAN+rVV10": [4.848, 2.781], "PBEsol": [4.846, 2.773], "LDA": [4.814, 2.758]}, "strain_of_a_c_that_sets_the_plane_percent": {"r²SCAN+rVV10": [5.17, -6.78], "PBEsol": [4.82, -6.74], "LDA": [5.17, -6.6]}, "mean_stress_in_the_plane_GPa": {"r²SCAN+rVV10": -12.1, "PBEsol": -12.1, "LDA": -11.0}, "energy_over_the_stress-free_cell_meV_per_formula_unit": {"r²SCAN+rVV10": 215.0, "PBEsol": 193.6, "LDA": 200.3}}, "what_explains_them_in_r²SCAN+rVV10": {"by_element": {"Ti": {"mean_bond_A": 1.916, "shortest_bond_A": 1.812, "coordination": 5.5, "largest_shift_A": 0.3, "mean_PBEsol_born_charge_along_a_b_c_e": [5.36, 5.36, 7.09]}, "Sn": {"mean_bond_A": 2.03, "shortest_bond_A": 2.0, "coordination": 5.9, "largest_shift_A": 0.03, "mean_PBEsol_born_charge_along_a_b_c_e": [4.58, 4.58, 5.02]}, "O": {"largest_shift_A": 0.11, "mean_PBEsol_born_charge_along_a_b_c_e": [-2.63, -2.63, -3.42]}}, "framework's_bonds": {"ideal": 48, "lost": 0, "new": 0}, "valence_edge": {"over_the_mean_potential_at_the_oxygen_cores_eV": 122.62, "elements'_shares": {"O": 0.95}}, "conduction_edge": {"over_the_mean_potential_at_the_oxygen_cores_eV": 125.12, "elements'_shares": {"Ti": 0.91, "O": 0.07}}}, "changes": {"from": "rutile TiO₂ with 1 Sn for Ti in 8 formula units, as a (110) film at 0% biaxial strain", "1000 over the static permittivity normal to the film": {"r²SCAN+rVV10": 9.1, "PBEsol": 6.5, "LDA": 9.1, "methods_agree_on_the_sign": "yes"}, "1000 over the mean static permittivity": {"r²SCAN+rVV10": 14.0, "PBEsol": 11.4, "LDA": 14.7, "methods_agree_on_the_sign": "yes"}, "the permittivity between fields of ±1 MV/cm normal to the film": {"r²SCAN+rVV10": -96.4, "PBEsol": -88.2, "LDA": -84.1, "methods_agree_on_the_sign": "yes"}, "the gap, in eV": {"r²SCAN+rVV10": 0.21, "PBEsol": 0.18, "LDA": 0.18, "HSE06": 0.19, "dielectric-dependent hybrid": 0.34, "methods_agree_on_the_sign": "yes"}}, "r²SCAN+rVV10_structure": {"cell_A": [[4.683, 4.683, 0.0], [4.854, -4.854, 0.0], [-4.768, 0.085, -5.561]], "fractional_positions": {"Ti": "0.3794 0.9238 0.7588; 0.8712 0.3313 0.7424; 0.2504 0.2742 0.5008; 0.6241 0.0932 0.2483; 0.0000 0.9885 0.0000; 0.7504 0.7235 0.5008; 0.4999 0.5089 0.9999", "Sn": "0.1252 0.6310 0.2504", "O": "0.3731 0.1855 0.7463; 0.3745 0.5694 0.7489; 0.0563 0.7604 0.5174; 0.4611 0.7604 0.5174; 0.1228 0.3187 0.2456; 0.1263 0.9385 0.2527; 0.1946 0.4940 0.9838; 0.8753 0.0670 0.7506; 0.8782 0.6831 0.7565; 0.5535 0.2478 0.4966; 0.9432 0.2478 0.4966; 0.6222 0.4318 0.2445; 0.3058 0.0035 0.0021; 0.6963 0.0035 0.0021; 0.6269 0.8204 0.2538; 0.7893 0.4940 0.9838"}}, "notes_on_the_results": {"doubts": ["In r²SCAN+rVV10, PBEsol and the LDA the cell is polar, so its permittivity may be a frozen ferroelectric's, and far from that at room temperature."]}, "run_times": ["a search with the learned potential PET-MAD, 3 runs (12 to 24 atoms): 35 to 127 s each on 16 vCPUs (AMD EPYC).", "PBEsol relaxation in VASP, 5 runs (12 to 24 atoms): 153 to 350 s each on 16 vCPUs (AMD EPYC).", "PBEsol forces on displaced atoms in VASP, 12 runs (24 atoms): 768 to 1,558 s each on 16 vCPUs (AMD EPYC, Intel Xeon).", "r²SCAN+rVV10 relaxation in VASP, 3 runs (12 to 24 atoms): 631 to 1,164 s each on 16 vCPUs (AMD EPYC, Intel Xeon).", "PBEsol permittivity and Born charges by perturbation theory in VASP, 3 runs (24 atoms): 1,272 to 1,631 s each on 16 vCPUs (AMD EPYC, Intel Xeon).", "r²SCAN+rVV10 forces on displaced atoms in VASP, 10 runs (24 atoms): 677 to 1,525 s each on 16 vCPUs (AMD EPYC, Intel Xeon).", "r²SCAN+rVV10 relaxation under constant forces in VASP (24 atoms): 1,526 s on 16 vCPUs (AMD EPYC).", "r²SCAN+rVV10 levels on a fine mesh in VASP (24 atoms): 612 s on 16 vCPUs (AMD EPYC).", "PBEsol relaxation under constant forces in VASP (24 atoms): 247 s on 16 vCPUs (Intel Xeon).", "PBEsol levels on a fine mesh in VASP, 3 runs (24 atoms): 222 to 314 s each on 16 vCPUs (AMD EPYC, Intel Xeon).", "LDA relaxation in VASP, 3 runs (12 to 24 atoms): 205 to 422 s each on 16 vCPUs (AMD EPYC, Intel Xeon).", "LDA forces on displaced atoms in VASP, 4 runs (24 atoms): 497 to 1,683 s each on 16 vCPUs (AMD EPYC, Intel Xeon).", "LDA permittivity and Born charges by perturbation theory in VASP (24 atoms): 772 s on 16 vCPUs (Intel Xeon).", "LDA relaxation under constant forces in VASP (24 atoms): 297 s on 16 vCPUs (AMD EPYC).", "LDA levels on a fine mesh in VASP (24 atoms): 343 s on 16 vCPUs (AMD EPYC).", "HSE06 single point in VASP, 2 runs (24 atoms): 573 to 847 s each on 32 vCPUs (AMD EPYC, Intel Xeon).", "dielectric-dependent hybrid single point in VASP (24 atoms): 1,580 s on 32 vCPUs (Intel Xeon)."]}